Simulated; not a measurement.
{"formula": "Hf2N2Se", "space_group": "P6_3/mmc", "property": "quasiparticle band gap", "method": {"name": "G₀W₀ from r²SCAN, without phonons or spin–orbit coupling, but for the values that name the coupling", "program": "our DFT code", "known_error": "In our tests on nine chalcogenides, nitrides and silicides of early transition metals, G₀W₀ from r²SCAN missed the measured gap by 0.15 eV on average, and was usually too wide."}, "notes": ["For the gap with spin–orbit coupling, each band edge is moved as the coupling moves it in r²SCAN.", "Our DFT code gives the quasiparticle levels, and our own scripts extrapolate them in plane waves and k-points and interpolate them onto a denser mesh of k-points."], "structure": {"cell": {"a": 3.616, "c": 13.185}, "sites": [["Hf", "4f", "1/3", "2/3", 0.0981], ["N", "4f", "1/3", "2/3", 0.5659], ["Se", "2b", 0, 0, 0.25]], "relaxed_in": "r²SCAN", "starting_structure": "a calculated one from the Open Quantum Materials Database"}, "values": {"band_gap_eV": 1.6, "gap_type": "indirect", "valence_top_at": "Γ", "conduction_bottom_at": "K", "least_direct_gap_eV": 2.83, "least_direct_gap_at": "K", "numerical_error_eV": 0.09, "quasiparticle_weight_at_valence_top": 0.78, "quasiparticle_weight_at_conduction_bottom": 0.81, "gap_between_the_same_states_in_r²SCAN_eV": 0.95, "gap_between_the_same_states_with_bare_exchange_eV": 7.5, "band_gap_with_spin_orbit_eV": 1.56, "least_direct_gap_with_spin_orbit_eV": 2.8}, "ground_state": {"method": "r²SCAN", "program": "our DFT code", "energy_above_hull_meV_per_atom": 0, "band_gap_eV": 0.95, "band_gap_with_spin_orbit_eV": 0.91, "magnetic_order": "none"}, "notes_on_the_results": {"notes": ["On 98 k-points, with the screening and the empty bands cut off at 100 eV, G₀W₀'s gap is an unconverged 1.29 eV. Extrapolating the mesh, from 54 and 98 points, changes that by −0.02 eV. Extrapolating the basis, by runs with harder PAW files and cutoffs of up to 260 eV on a coarser mesh, and by a remainder that is fitted to higher cutoffs in small cells, changes it by +0.32 eV. An edge lies between the mesh's points, where the correction is interpolated. The numerical error is about ±0.09 eV, mostly from the basis.", "The remaining notes are on the crystal's structure and ground state.", "An estimate puts this formula's other structure higher. It rests on a stored DFT result in VASP's r²SCAN+rVV10, shifted by a fit to the scale of our DFT code's r²SCAN. Only the shift depends on a structure that a learned potential relaxed."]}, "run_times": {"this_property": ["Our DFT code, G₀W₀@r²SCAN quasiparticle energies with their ground state, 4 runs (10 atoms): from 8 s (9 k-points, 417 bands, 100 eV screening cutoff) to 31 s (54 k-points, 417 bands, 100 eV screening cutoff) on 4 vCPUs (AMD EPYC), summing to 69 s.", "Our DFT code, G₀W₀@r²SCAN quasiparticle energies with their ground state, 2 runs (10 atoms): 19 s (9 k-points, 1,499 bands, 260 eV screening cutoff) and 20 s (98 k-points, 417 bands, 100 eV screening cutoff) on 16 vCPUs (AMD EPYC).", "Our DFT code, r²SCAN single point with band energies (10 atoms, 98 k-points, bands at 24 k-points): 6 s on 4 vCPUs (AMD EPYC).", "Our DFT code, r²SCAN+SOC single point with band energies (10 atoms, 98 k-points, with a search for the band edges over many further k-points): 14 s on 16 vCPUs (Intel Xeon).", "Together these used 19 vCPU-minutes."]}}